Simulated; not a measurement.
{"formula": "Nd4O4Se3", "space_group": "Amm2", "property": "large polarons", "method": {"name": "r²SCAN, by Fröhlich's model and Feynman's solution of it, from the band masses, the Born charges and the vibrations at Γ", "program": "our DFT code", "known_error": "In our tests on six simple semiconductors and halides, the electrons' coupling lay within 20% of the value that follows from measurements in five (listed by Devreese, arXiv:cond-mat/0004497) and was half of it in CuCl (whose measured phonon we took from memory), and holes, edges of d or f bands and compounds of Pb, Bi or Po weren't tested; none of those tests used our PAW files with 4f in the core."}, "notes": ["Spin–orbit coupling is left out. Where an edge is made of the levels of Se, other than s levels, it can change that carrier's mass severalfold, and the other values change with the mass.", "With 4f held in the core, the band edges are those of the other electrons, and the real crystal may have a 4f level between them.", "Masses are in electron masses, at the polar phonons' energy from each band edge, and α is the Fröhlich coupling. The model leaves out short-range forces, which can trap a carrier whatever its α.", "Here k is in the reciprocal vectors of the cell that is given.", "The remaining notes are on the crystal's structure and ground state.", "Nd is calculated as trivalent, with its 4f electrons held in the core, so their moment and levels are left out. Its PAW file is pslibrary's, regenerated with an added f projector that was set by agreement with VASP.", "The gap in r²SCAN is typically 20 to 30% too narrow, by our tests."], "values": {"electron_frohlich_coupling": 1.4, "electron_polaron_binding_meV": 51, "electron_polaron_mass_m_e": 0.37, "hole_frohlich_coupling": 1.97, "hole_polaron_binding_meV": 67, "hole_polaron_mass_m_e": 1.3, "mean_longitudinal_polar_phonon_meV": 34}, "structure": {"cell": {"a": 8.494, "b": 4.016, "c": 12.955}, "sites": [["Nd", "2a", 0, 0, 0], ["Nd", "2b", 0.5, 0, 0.017], ["Nd", "4c", 0.2367, 0, 0.6827], ["O", "2a", 0, 0, 0.5875], ["O", "2b", 0.5, 0, 0.6151], ["O", "4c", 0.244, 0, 0.087], ["Se", "2a", 0, 0, 0.3112], ["Se", "4c", 0.3541, 0, 0.3551]], "relaxed_in": "r²SCAN", "starting_structure": "a measured one from the Crystallography Open Database"}, "ground_state": {"method": "r²SCAN", "program": "our DFT code", "energy_above_hull_meV_per_atom": 0, "magnetic_order_without_4f_moments": "none"}, "notes_on_the_results": {"notes": ["ε∞ is 7.30 and ε₀ is 21.0, and 1/ε∞ − 1/ε₀, as a mean over directions, is 0.0942. The longitudinal polar modes that screen most lie between 14 and 63 meV. One mean stands for them only roughly.", "Electrons, at the zone-boundary point k = (0.5, 0, 0): the conductivity mass is 0.24, and α uses ⟨√m⟩² = 0.43. Summed over the polar modes, α is 1.40, and with a mean phonon of 36 meV the length √(ħ/2mω) is 15.7 Å. The polaron is bound by 51.1 meV, and its mass is 0.37. With the band's anisotropy, the coupling is taken to add to the polaron's mass as α = 2.17 would in a round band. By direction and band, the masses run from about 0.089 to 2.1 or more, so one mass stands for them only roughly.", "Holes, at the zone-boundary point k = (0.5, 0, 0): the conductivity mass is 0.82, and α uses ⟨√m⟩² = 0.96. Summed over the polar modes, α is 1.97, and with a mean phonon of 33 meV the length √(ħ/2mω) is 10.9 Å. The polaron is bound by 67.2 meV, and its mass is 1.3. With the band's anisotropy, the coupling is taken to add to the polaron's mass as α = 2.40 would in a round band. By direction and band, the masses run from about 0.42 to 2.6 or more, so one mass stands for them only roughly. Another valley at a point near k = (0.5, 0.39, 1), 0.07 eV further from the gap, is left out."]}, "run_times": {"this_property": ["Our DFT code, r²SCAN DFPT Γ-point phonons, permittivity and Born charges with their ground state (11 atoms, 80 k-points, 2,240-point k-mesh for the field's response in a reduced basis): 13 min on 16 vCPUs (AMD EPYC).", "Our DFT code, r²SCAN single point with band energies, 4 runs (11 atoms, 48 k-points): from 9 s to 32 s (both of those: bands at 11 k-points) on 4 vCPUs, summing to 71 s.", "Together these used 3.7 vCPU-hours."]}}